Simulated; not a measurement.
{"formula": "Co2FeGe", "space_group": "P4/mmm", "property": "band gap", "method": {"name": "HSE06, without phonons or spin–orbit coupling", "program": "dft", "known_error": "In our tests HSE06 closed several narrow gaps, of up to 0.3 eV, and an optical one of 0.75 eV. A zero can also be false where the real crystal has a lower symmetry."}, "notes": ["The remaining notes are on the crystal's structure and ground state.", "r²SCAN puts the magnetic metals Cr, Fe and Co too low in energy beside many of their compounds, so one that has been made can seem unstable, most of all where that element is among its competing phases.", "r²SCAN can give a metal moments that are too large, or that the real one lacks, and can choose the wrong order."], "structure": {"cell": {"a": 2.912, "c": 5.563}, "sites": [["Co", "2g", 0, 0, 0.2454], ["Fe", "1c", 0.5, 0.5, 0], ["Ge", "1d", 0.5, 0.5, 0.5]], "relaxed_in": "r²SCAN", "starting_structure": "a calculated one from the Open Quantum Materials Database"}, "values": {"band_gap_eV": 0.0}, "ground_state": {"method": "r²SCAN", "program": "dft", "energy_above_hull_meV_per_atom": 115, "band_gap_eV": 0.0, "magnetic_order": "ferromagnetic"}, "notes_on_the_results": {"notes": ["Neither spin has a gap at the Fermi level in HSE06.", "The remaining notes are on the crystal's structure and ground state.", "The crystal lies 115 meV per atom above another structure of this formula, one from the Materials Project in space group Fm-3m."]}, "run_times": {"this_property": ["HSE06 single point with band energies (4 atoms, 405 k-points, bands at 11 k-points, spin-polarised): 10 s on 16 vCPUs (AMD EPYC).", "HSE06 single point (4 atoms, 405 k-points, spin-polarised): 12 s on 16 vCPUs (Intel Xeon).", "Together these used 5.9 vCPU-minutes."]}}